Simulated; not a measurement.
{"formula": "Mg3Au6In", "space_group": "P2_1/m", "property": "electric field gradients and quadrupole couplings", "method": {"name": "r²SCAN", "program": "dft", "known_error": "These runs use's own PAW data, which differ from the ground state's."}, "notes": ["The gradients are for atoms at rest. Vzz is the tensor's principal value of largest size. A coupling is the size of eQVzz/h, for the isotope's tabulated quadrupole moment Q (Stone, IAEA, INDC(NDS)-0833, 2021). A site's number counts its element's sites in the structure's order.", "Spin–orbit coupling is left out, which can move the gradients at and beside Au and In. In our tests it moved some heavy elements' by next to nothing, and Bi's in Bi₂Se₃ by over half."], "caution": "Some of these results are doubtful; see the notes after them.", "values": {"sites": {"Mg1": {"Vzz_1e21_V_per_m2": -0.49, "asymmetry": 0.62, "isotope": "25Mg", "quadrupole_coupling_size_MHz": 2.36, "highest_NQR_line_MHz": 0.666}, "Mg2": {"Vzz_1e21_V_per_m2": -0.26, "asymmetry": 0.31, "isotope": "25Mg", "quadrupole_coupling_size_MHz": 1.24, "highest_NQR_line_MHz": 0.365}, "Mg3": {"Vzz_1e21_V_per_m2": 0.22, "asymmetry": 0.37, "isotope": "25Mg", "quadrupole_coupling_size_MHz": 1.05, "highest_NQR_line_MHz": 0.307}, "Au1": {"Vzz_1e21_V_per_m2": 9.08, "asymmetry": 0.77, "Vzz_axis": "at 85° to its shortest bond (to Mg)", "isotope": "197Au", "quadrupole_coupling_size_MHz": 120, "highest_NQR_line_MHz": 65.7}, "Au2": {"Vzz_1e21_V_per_m2": -6.49, "asymmetry": 0.94, "Vzz_axis": "at 57° to its shortest bond (to Mg)", "isotope": "197Au", "quadrupole_coupling_size_MHz": 85.9, "highest_NQR_line_MHz": 48.9}, "Au3": {"Vzz_1e21_V_per_m2": 7.49, "asymmetry": 0.61, "Vzz_axis": "along a", "isotope": "197Au", "quadrupole_coupling_size_MHz": 99.0, "highest_NQR_line_MHz": 52.5}, "Au4": {"Vzz_1e21_V_per_m2": 1.79, "asymmetry": 0.66, "Vzz_axis": "towards a neighbouring Au", "isotope": "197Au", "quadrupole_coupling_size_MHz": 23.7, "highest_NQR_line_MHz": 12.7}, "Au5": {"Vzz_1e21_V_per_m2": -9.65, "asymmetry": 0.66, "Vzz_axis": "at 74° to its shortest bond (to Mg)", "isotope": "197Au", "quadrupole_coupling_size_MHz": 128, "highest_NQR_line_MHz": 68.3}, "Au6": {"Vzz_1e21_V_per_m2": -4.25, "asymmetry": 0.55, "Vzz_axis": "at 85° to its shortest bond (to Mg)", "isotope": "197Au", "quadrupole_coupling_size_MHz": 56.3, "highest_NQR_line_MHz": 29.5}, "In": {"Vzz_1e21_V_per_m2": -4.87, "asymmetry": 0.48, "isotope": "115In", "quadrupole_coupling_size_MHz": 91.0, "highest_NQR_line_MHz": 14.9}}}, "structure": {"cell": {"a": 7.911, "b": 4.744, "c": 10.171, "beta": 109.92}, "sites": [["Mg", "2e", 0.0467, 0.25, 0.3797], ["Mg", "2e", 0.2692, 0.25, 0.9837], ["Mg", "2e", 0.8561, 0.25, 0.7885], ["Au", "2e", 0.1405, 0.25, 0.6833], ["Au", "2e", 0.3511, 0.25, 0.2772], ["Au", "2e", 0.5595, 0.25, 0.8791], ["Au", "2e", 0.6698, 0.25, 0.1735], ["Au", "2e", 0.7666, 0.25, 0.4887], ["Au", "2e", 0.9746, 0.25, 0.0801], ["In", "2e", 0.4468, 0.25, 0.5881]], "relaxed_in": "r²SCAN", "starting_structure": "a calculated one from the Alexandria database"}, "ground_state": {"method": "r²SCAN", "program": "dft", "energy_above_hull_meV_per_atom": 25, "magnetic_order": "none"}, "notes_on_the_results": {"notes": ["At Au1, a coarser mesh of k-points changes the gradient by 5%.", "At Au2, a coarser mesh of k-points changes the gradient by 8%.", "At Au3, a coarser mesh of k-points changes the gradient by 9%.", "At Au4, a coarser mesh of k-points changes the gradient by 15%.", "At Au6, a coarser mesh of k-points changes the gradient by 21%.", "By Löwdin's projections in the DFT code, Au1's d orbitals hold 9.80 electrons, and dxy + dx²−y² − (dxz + dyz)/2 − dz² is 0.00, with z along the axis of Vzz; Au3's d orbitals hold 9.79 electrons, and dxy + dx²−y² − (dxz + dyz)/2 − dz² is −0.03, with z along the axis of Vzz; Au5's d orbitals hold 9.77 electrons, and dxy + dx²−y² − (dxz + dyz)/2 − dz² is −0.01, with z along the axis of Vzz. These counts move charge from anions to cations, so they compare only between sites with like neighbours, and to about 0.03 electron. A positive imbalance makes Vzz more positive, but uneven p orbitals, which aren't counted, often outweigh it.", "The gradient at Au1, Au2, Au3, Au4, Au5 and Au6 is less sure than the known error says. Those of linear gold(I) were 11 to 38% too small, and those of square-planar gold(III) up to 1.9 mm/s off, most of all where the measured one is near zero.", "At Mg1, Mg2, Mg3 and In, a coarser mesh of k-points may change the gradient by up to a quarter, or by 0.04 × 10²¹ V/m² where it is small.", "Where the asymmetry is near 1, Vzz's sign and axis say little."]}, "run_times": {"this_property": ["r²SCAN single point with electric field gradients (20 atoms, 528 k-points): 41 s on 16 vCPUs (Intel Xeon).", "r²SCAN single point with electric field gradients on a coarser k-mesh as a check (20 atoms, 240 k-points): 1.7 min on 4 vCPUs (Intel Xeon).", "r²SCAN single point (20 atoms, 270 k-points): 46 s on 16 vCPUs (Intel Xeon).", "Together these used 30 vCPU-minutes."]}}